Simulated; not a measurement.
{"formula": "BaCaSnSb2", "space_group": "Cmc2_1", "property": "Mössbauer parameters", "of": {"nucleus": "119Sn"}, "method": {"name": "r²SCAN+rVV10", "program": "dft", "known_error": "In our tests its isomer shifts missed 27 measured ones by 0.12 mm/s on average, and its splittings were typically a quarter off, and too large for tin(II)."}, "notes": ["The parameters are for atoms at rest. Velocities are for the γ ray of 23.87 keV. The splitting has the sign of eQVzz, for the excited level's tabulated quadrupole moment Q of −132 mb (Stone, IAEA, INDC(NDS)-0833, 2021).", "The isomer shift is against CaSnO₃ or SnO₂, from the density at the nucleus by a straight line that is fitted to the measured shifts of 27 sites. How well it ranks similar crystals hasn't been tested.", "Spin–orbit coupling is left out, which can move the gradients at and beside Sn and Sb. In our tests it moved some heavy elements' by next to nothing, and Bi's in Bi₂Se₃ by over half.", "The remaining notes are on the crystal's structure and ground state.", "The ground state's two gaps alone don't show whether spin–orbit coupling has inverted the bands.", "With spin–orbit coupling a gap in r²SCAN+rVV10 is usually too narrow, unless the bands are inverted, so it needn't be nearer the real one than the gap without."], "caution": "The crystal's structure or ground state is in some doubt; see the notes after the results.", "values": {"sites": {"Sn": {"isomer_shift_mm_per_s": 2.76, "quadrupole_splitting_mm_per_s": 0.62, "Vzz_1e21_V_per_m2": -7.4, "asymmetry": 0.2, "Vzz_axis": "at 46° to its shortest bond (to Sb)"}}}, "structure": {"cell": {"a": 4.923, "b": 20.054, "c": 7.078}, "sites": [["Ba", "4a", 0, 0.2084, 0], ["Ca", "4a", 0, 0.4261, 0.107], ["Sn", "4a", 0, 0.0443, 0.2737], ["Sb", "4a", 0, 0.1671, 0.5112], ["Sb", "4a", 0, 0.4176, 0.5556]], "relaxed_in": "r²SCAN+rVV10", "starting_structure": "a calculated one from the Open Quantum Materials Database"}, "ground_state": {"method": "r²SCAN+rVV10", "program": "dft", "energy_above_hull_meV_per_atom": 62, "magnetic_order": "none"}, "notes_on_the_results": {"notes": ["By Löwdin's projections, Sn's valence shell holds 1.66 s and 2.39 p electrons, of which the p orbital along the axis of Vzz holds 0.88 electrons, and the two across it 0.76 each on average. These counts move charge from anions to cations, so they compare only between sites with like neighbours, and to about 0.03 electron. In our tests an imbalance of under 0.2 electron followed the gradient poorly. In a few test crystals an s electron was worth about +3.6 mm/s of shift, and a p electron −0.4.", "The remaining notes are on the crystal's structure and ground state.", "In r²SCAN+rVV10, a gap as narrow as this crystal's is often half the real one, or less."]}, "run_times": {"this_property": ["r²SCAN+rVV10 single point with electric field gradients (10 atoms, 144 k-points): 43 s on 4 vCPUs (AMD EPYC).", "r²SCAN+rVV10 single point (10 atoms, 144 k-points): 58 s on 4 vCPUs (AMD EPYC).", "Together these used 6.7 vCPU-minutes."]}}